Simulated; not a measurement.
{"formula": "Ag2S2O7", "space_group": "P-1", "property": "refractive index and optical absorption", "method": {"name": "r²SCAN by independent particles, moved to HSE06's gap, without excitons, local fields, phonons or spin–orbit coupling", "program": "dft", "known_error": "In our tests on 54 crystals with direct gaps over 1.2 eV, it missed the refractive index measured below the gap by 3% on average, while Abbe numbers were about a quarter too high, and absorption near the edge was often only half the measured."}, "notes": ["The remaining notes are on the crystal's structure and ground state.", "r²SCAN puts Cu's and Ag's filled d levels too high, so such a compound's gap is typically 0.8 to 1.5 eV too narrow, and can close."], "structure": {"cell": {"a": 6.781, "b": 6.818, "c": 6.925, "alpha": 87.11, "beta": 63.39, "gamma": 85.09}, "sites": [["Ag", "2i", 0.2022, 0.3804, 0.2889], ["Ag", "2i", 0.2048, 0.8698, 0.9329], ["S", "2i", 0.2895, 0.376, 0.777], ["S", "2i", 0.3012, 0.8765, 0.3793], ["O", "2i", 0.1432, 0.9024, 0.603], ["O", "2i", 0.1611, 0.4406, 0.6631], ["O", "2i", 0.1806, 0.2392, 0.9577], ["O", "2i", 0.2372, 0.7498, 0.2574], ["O", "2i", 0.3835, 0.5314, 0.8378], ["O", "2i", 0.3942, 0.0555, 0.2632], ["O", "2i", 0.4932, 0.2485, 0.5908]], "relaxed_in": "r²SCAN", "starting_structure": "a calculated one from the Materials Project"}, "values": {"refractive_index_at_long_wavelengths": 1.73, "electronic_permittivity": 3.0, "refractive_index_at_589_nm": 1.75, "refractive_index_at_589_nm_by_polarisation": {"at 49° from c": 1.75, "at 30° from a": 1.75, "at 15° from b": 1.76}, "birefringence_at_long_wavelengths": 0.009, "birefringence_at_589_nm": 0.01, "abbe_number": 60, "onset_of_direct_absorption_at_1_per_μm_eV": 5.28, "onset_above_band_gap_eV": 0.84, "onset_of_direct_absorption_at_10_per_μm_eV": 7.46, "direct_absorption_at_589_nm_per_μm": 0, "efficiency_of_an_ideal_solar_cell_0.5_μm_thick_by_direct_absorption_percent": 0.0}, "ground_state": {"method": "r²SCAN", "program": "dft", "energy_above_hull_meV_per_atom": 0, "magnetic_order": "none"}, "notes_on_the_results": {"notes": ["Every transition is moved up by 1.48 eV, which makes the least direct gap 4.65 eV, as in HSE06. The band gap in HSE06 is 4.43 eV, and without phonons nothing is absorbed between the two.", "The transition across r²SCAN's least direct gap, at Γ, is weak: its Kane energy 2|p|²/m is 0.02 eV, as a mean over polarisations. The first transition at that point whose mean Kane energy is 1 eV or more lies 2.97 eV higher.", "Direct absorption that is under 1 per μm, but can still matter in a thick piece, begins at the least direct gap of 4.65 eV.", "Some polarisation reaches 1 per μm at 5.14 eV, and at 5.40 eV all of them do, a spread of 0.26 eV.", "Up to 12 eV, the mean ε₂, smoothed, has peaks of 3.1 at 9.5 eV and 3.2 at 10.6 eV.", "The onsets share the error of HSE06's gap. In our tests on crystals other than halides to which it gave 4 to 6 eV, HSE06 missed 14 measured band gaps by 0.4 eV on average, nearly always too narrow, and 28 edges of absorption by as much, either way."]}, "run_times": {"this_property": ["HSE06 single point with band energies (22 atoms, 36 k-points, bands at 2 k-points): 1.7 min on 16 vCPUs (AMD EPYC).", "r²SCAN single point with independent-particle optics, 2 runs (22 atoms, 4×4×4 k-mesh): 12 s (1 k-point for the optics, 34 empty bands) and 4.7 min (63 empty bands) on 16 vCPUs.", "Together these used 1.8 vCPU-hours."]}}